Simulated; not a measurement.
{"material": "amorphous SiO₂/largely crystalline HfO₂ with an oxide layer of 50% Sc and 50% Tc", "family": "dipole layers between amorphous silica and largely crystalline hafnia", "design": {"dopant": "Sc", "codopant": "Tc", "share": 50}, "added_cations_1e14_per_cm2": {"Sc": 3.63, "Tc": 3.63}, "method": "Learned potentials made this structure. NEP89 quenched the two films, and PET-MAD relaxed them, and then, with every mass set to 25 u, melted the middle of the stack at 5000 K, held it at 3200 K for 4.5 ps, cooled it to 1400 K in 9 ps and then to 100 K, and relaxed it. r²SCAN at 500 eV (PAW, Γ point, dipole correction) then relaxed it for up to 12 steps, towards 0.12 eV/Å. Atoms tagged 0 stayed where the potentials put them, and those tagged 2 moved as one body. The undoped stacks' and crystalline oxides' values were calculated beforehand in the DFT code, with the same PAW files. A threshold shift is the vacuum step of a blank, which is the same stack with a layer of HfO₂, less this stack's. In trials with Tc alone, no chain of bonds joined the silica to the hafnia in 8 of 11 cells. The shift of such a cell is that of two separate faces with the oxide between them, and not of a bonded gate stack.", "check_against_measurements": "This method missed its check: for six elements, differences between mean shifts were 0.32 V off, where 0.25 was allowed and predicting no change gives 0.44. That supports a large change's direction, and not its size. The other quantities are unchecked. Measured with Sc alone, in other stacks: −0.05 V for a whole film of its oxide, with fixed charge taken out (Adachi et al., ECS Transactions 11(4), 157, 2007). No measured shift was compared for Tc.", "limits": "There is no silicon channel, gate metal or fixed charge, and the layer was put at the interface by hand. The potentials have no explicit long-range electrostatics. PET-MAD's energies favour large dipoles more than r²SCAN's do, so it probably exaggerates differences between layers. The slab's free faces can set its gap. The melt's height is fixed by an assumed volume for each oxide, which the added thickness mostly repeats.", "note": "This is one small glass. Its step scatters from glass to glass by 0.6 to 1.2 V, depending on the layer, so only the mean of many is a prediction. A state's shares are as the DFT code divides it among the atoms, and another division would give other shares.", "zero_of_the_shifts": "The blank only adds HfO₂ to HfO₂, which should shift nothing, yet its vacuum step lies 0.26 ± 0.05 V from that of the stack with no layer, for an unknown cause. So the zero of these shifts is unsure by about that much, and those from the blank were mostly more negative than the measured ones. This layer's mean shift is negative from the blank and positive from the stack with no layer, so the calculation doesn't show which way it moves a threshold.", "threshold_shift_of_all_cells_V": {"mean": -0.241, "standard_error": 0.084, "cells": 105, "mean_from_the_stack_with_no_layer": 0.039}, "r2SCAN": {"vacuum_step_hafnia_less_silica_eV": 0.801, "slab_gap_eV": 0.486, "highest_filled_state_shares": {"Si": 0.0, "O": 0.95, "Hf": 0.04, "Sc": 0.0, "Tc": 0.0}, "lowest_empty_state_shares": {"Si": 0.0, "O": 0.46, "Hf": 0.03, "Sc": 0.0, "Tc": 0.5}, "threshold_shift_V": -2.205, "largest_force_left_eV_per_angstrom": 0.096, "dopants": {"Sc": {"effective_coordination_number": 4.76, "oxygen_bond_angstrom": 2.058, "share_of_its_oxygens_on_Si": 0.06, "share_of_its_oxygens_on_Hf": 0.83}, "Tc": {"effective_coordination_number": 4.12, "oxygen_bond_angstrom": 1.739, "share_of_its_oxygens_on_Si": 0.0, "share_of_its_oxygens_on_Hf": 0.53}}, "Si_O_Si_bridges": 46, "oxygens_on_one_Si": 3, "O_O_bonds": 0}, "structure_from_the_learned_potentials": {"cell_angstrom": [10.5, 10.5, 30.0], "elements": "Si O Si O O Si Si O Si O O O O Si O Si O O O O Si O Si O O Si Si Si O O O O Si O O Si O O O Si O O O Si O Si O O O O O O O Si Si O O O O O O O Si Si Si O Si O O Si O O O Hf O O O Hf Hf O Hf O O O O O O O O O O Hf O O O Hf O O O Hf O O O O O Hf O O O Hf O Hf O Hf Hf O Hf O O O O O Hf Hf O Hf Hf O O O Hf O Hf Hf O O Hf O O O Hf O Hf Hf O O O Sc Sc Tc O O Tc O O O Sc O O Sc O O O Tc O O O O O Tc O O", "tags": "0000110001101111111110100001111010101101010011010100110011100000000011001221112122121221222111111121221122212212212212111222111122122112212221111111111111111111111111111111", "positions_angstrom": [[4.75, 7.036, 8.422], [2.42, 5.132, 5.676], [0.911, 1.338, 5.941], [9.968, 1.146, 5.172], [8.128, 8.044, 17.553], [7.321, 5.642, 9.037], [4.015, 5.354, 6.054], [6.361, 6.863, 8.632], [9.177, 10.267, 5.605], [10.154, 8.2, 9.48], [7.258, 0.548, 12.277], [8.077, 5.046, 7.775], [6.496, 10.01, 18.59], [3.748, 0.612, 10.461], [6.316, 4.632, 9.818], [10.235, 8.163, 11.118], [2.838, 4.828, 10.09], [8.825, 7.851, 11.902], [4.376, 0.734, 8.964], [2.206, 8.488, 9.452], [1.528, 4.757, 9.123], [4.184, 5.686, 7.663], [3.18, 8.224, 10.705], [8.884, 2.545, 7.887], [4.571, 6.675, 5.266], [6.017, 2.934, 6.029], [1.333, 4.062, 6.27], [6.438, 1.52, 11.334], [2.995, 7.082, 11.872], [6.874, 5.84, 12.151], [3.913, 9.564, 11.067], [9.097, 10.41, 7.245], [0.323, 5.153, 11.672], [2.568, 8.235, 5.285], [4.78, 1.433, 11.4], [8.727, 3.839, 6.914], [2.154, 0.908, 10.508], [6.809, 1.279, 9.721], [7.56, 3.459, 5.824], [8.342, 6.308, 11.687], [10.188, 4.301, 6.276], [6.728, 3.087, 11.788], [1.618, 2.688, 5.435], [0.97, 7.788, 8.638], [1.28, 6.23, 8.557], [0.57, 0.656, 10.984], [4.386, 8.223, 7.362], [9.317, 5.164, 12.29], [6.209, 0.022, 7.281], [10.025, 0.829, 9.704], [0.701, 8.116, 7.103], [10.209, 9.089, 5.085], [1.25, 4.393, 12.71], [3.599, 5.767, 11.109], [6.171, 10.5, 5.651], [0.667, 1.459, 7.541], [8.43, 6.143, 10.071], [4.64, 4.854, 11.849], [4.236, 7.06, 9.975], [5.818, 1.536, 5.19], [7.659, 10.104, 5.075], [1.819, 3.884, 7.791], [4.148, 8.184, 5.739], [5.887, 1.155, 8.391], [1.2, 8.951, 5.799], [4.926, 4.071, 5.636], [9.696, 1.158, 8.131], [5.078, 9.391, 5.15], [0.356, 4.401, 10.18], [6.184, 4.539, 11.439], [1.77, 10.483, 5.811], [5.759, 2.565, 7.6], [3.875, 5.618, 20.061], [4.335, 2.42, 24.501], [0.335, 9.424, 22.912], [4.611, 0.317, 20.579], [8.922, 7.002, 15.286], [6.115, 9.462, 20.576], [7.001, 7.67, 23.398], [0.132, 2.847, 17.462], [4.338, 5.919, 24.5], [3.192, 0.671, 24.922], [4.658, 8.039, 20.138], [5.634, 7.669, 24.87], [1.682, 7.593, 21.261], [0.337, 5.922, 22.912], [5.586, 9.423, 22.914], [10.24, 9.518, 16.839], [0.382, 4.17, 24.867], [8.111, 2.42, 23.109], [8.114, 5.921, 23.107], [8.178, 9.945, 17.152], [0.846, 7.127, 16.304], [0.323, 8.69, 14.153], [6.469, 4.173, 21.193], [5.801, 6.069, 20.64], [5.066, 4.652, 14.569], [6.979, 0.725, 21.252], [8.442, 4.17, 24.92], [5.418, 0.965, 17.558], [5.583, 2.422, 22.914], [3.194, 7.671, 24.922], [1.397, 4.378, 21.213], [2.42, 4.102, 17.59], [0.332, 2.419, 22.909], [9.587, 2.419, 24.497], [3.191, 4.171, 24.925], [7.342, 4.411, 16.175], [5.633, 4.169, 24.87], [9.59, 9.419, 24.5], [6.852, 0.806, 16.178], [9.586, 5.919, 24.497], [0.385, 0.671, 24.869], [7.653, 6.12, 17.272], [1.75, 4.171, 23.396], [2.864, 9.421, 23.11], [2.857, 7.471, 19.541], [5.586, 5.92, 22.913], [6.616, 5.898, 18.894], [6.898, 7.689, 21.274], [1.555, 0.473, 21.356], [8.444, 0.672, 24.924], [4.337, 9.421, 24.499], [7.0, 0.67, 23.399], [4.732, 9.535, 16.198], [0.39, 9.287, 20.788], [8.927, 3.325, 16.267], [9.71, 7.772, 20.502], [2.861, 2.421, 23.111], [2.864, 5.919, 23.11], [5.729, 2.315, 20.738], [5.634, 0.672, 24.871], [1.75, 0.67, 23.395], [2.552, 4.171, 19.662], [1.385, 2.114, 19.248], [8.112, 9.421, 23.116], [1.752, 7.67, 23.396], [3.411, 7.406, 17.506], [8.443, 7.668, 24.924], [0.384, 7.672, 24.868], [7.0, 4.17, 23.396], [9.094, 2.18, 14.574], [0.493, 2.82, 13.866], [2.836, 0.711, 19.891], [8.417, 9.594, 15.168], [1.967, 9.318, 19.395], [1.38, 6.002, 19.085], [2.207, 2.208, 16.95], [0.216, 6.116, 20.844], [10.128, 8.202, 15.596], [3.391, 0.811, 17.917], [5.992, 2.025, 14.061], [10.021, 1.974, 19.024], [4.294, 2.407, 16.2], [3.58, 7.514, 14.716], [3.74, 2.674, 20.285], [0.752, 5.223, 17.088], [0.586, 6.773, 11.393], [0.267, 1.616, 12.221], [7.725, 0.704, 14.226], [8.745, 1.516, 17.754], [6.042, 2.308, 18.782], [0.447, 9.569, 11.494], [4.692, 3.019, 14.568], [9.317, 3.066, 20.056], [3.384, 2.8, 13.526], [1.565, 1.89, 15.154], [9.92, 0.286, 19.633], [5.874, 6.959, 16.155], [4.405, 7.854, 16.132], [10.492, 4.252, 15.354], [9.36, 5.127, 17.662]]}, "structure_after_r2SCAN": {"cell_angstrom": [10.5, 10.5, 30.0], "elements": "Si O Si O O Si Si O Si O O O O Si O Si O O O O Si O Si O O Si Si Si O O O O Si O O Si O O O Si O O O Si O Si O O O O O O O Si Si O O O O O O O Si Si Si O Si O O Si O O O Hf O O O Hf Hf O Hf O O O O O O O O O O Hf O O O Hf O O O Hf O O O O O Hf O O O Hf O Hf O Hf Hf O Hf O O O O O Hf Hf O Hf Hf O O O Hf O Hf Hf O O Hf O O O Hf O Hf Hf O O O Sc Sc Tc O O Tc O O O Sc O O Sc O O O Tc O O O O O Tc O O", "tags": "0000110001101111111110100001111010101101010011010100110011100000000011001221112122121221222111111121221122212212212212111222111122122112212221111111111111111111111111111111", "positions_angstrom": [[4.75, 7.036, 8.422], [2.42, 5.132, 5.676], [0.911, 1.338, 5.941], [9.968, 1.146, 5.172], [8.413, 8.001, 17.397], [7.313, 5.637, 9.042], [4.015, 5.354, 6.054], [6.361, 6.863, 8.632], [9.177, 10.267, 5.605], [10.149, 8.169, 9.48], [7.025, 0.548, 12.351], [8.077, 5.046, 7.775], [6.496, 9.834, 18.506], [3.702, 0.628, 10.399], [6.275, 4.653, 9.814], [10.236, 8.141, 11.122], [2.852, 4.852, 10.086], [8.831, 7.823, 11.897], [4.358, 0.728, 8.911], [2.208, 8.497, 9.433], [1.541, 4.766, 9.12], [4.184, 5.686, 7.663], [3.183, 8.247, 10.688], [8.884, 2.545, 7.887], [4.571, 6.675, 5.266], [6.017, 2.934, 6.029], [1.333, 4.062, 6.27], [6.338, 1.534, 11.327], [2.987, 7.118, 11.86], [6.892, 5.806, 12.171], [3.911, 9.594, 11.029], [9.097, 10.41, 7.245], [0.34, 5.136, 11.658], [2.568, 8.235, 5.285], [4.688, 1.51, 11.318], [8.727, 3.839, 6.914], [2.108, 0.891, 10.434], [6.784, 1.255, 9.734], [7.56, 3.459, 5.824], [8.353, 6.276, 11.708], [10.188, 4.301, 6.276], [6.688, 3.082, 11.748], [1.618, 2.688, 5.435], [0.97, 7.788, 8.638], [1.301, 6.233, 8.537], [0.544, 0.637, 10.951], [4.386, 8.223, 7.362], [9.341, 5.132, 12.286], [6.209, 0.022, 7.281], [9.988, 0.788, 9.682], [0.701, 8.116, 7.103], [10.209, 9.089, 5.085], [1.289, 4.365, 12.663], [3.585, 5.786, 11.129], [6.171, 10.5, 5.651], [0.667, 1.459, 7.541], [8.418, 6.107, 10.088], [4.638, 4.899, 11.88], [4.237, 7.076, 9.97], [5.818, 1.536, 5.19], [7.659, 10.104, 5.075], [1.819, 3.884, 7.791], [4.148, 8.184, 5.739], [5.887, 1.155, 8.391], [1.2, 8.951, 5.799], [4.926, 4.071, 5.636], [9.696, 1.158, 8.131], [5.078, 9.391, 5.15], [0.36, 4.402, 10.156], [6.164, 4.546, 11.436], [1.77, 10.483, 5.811], [5.759, 2.565, 7.6], [3.844, 5.485, 19.966], [4.267, 2.276, 24.409], [0.267, 9.28, 22.821], [4.547, 0.159, 20.366], [8.894, 6.953, 15.174], [6.061, 9.309, 20.524], [6.933, 7.526, 23.306], [0.125, 2.428, 17.276], [4.27, 5.775, 24.408], [3.124, 0.527, 24.831], [4.624, 7.9, 20.016], [5.566, 7.525, 24.779], [1.631, 7.45, 21.165], [0.269, 5.778, 22.82], [5.517, 9.279, 22.822], [10.2, 9.69, 16.722], [0.314, 4.026, 24.776], [8.043, 2.276, 23.017], [8.045, 5.777, 23.016], [8.128, 9.936, 17.106], [0.744, 7.197, 16.398], [0.248, 8.678, 14.186], [6.42, 4.036, 21.074], [5.766, 5.932, 20.546], [4.76, 4.858, 14.988], [6.894, 0.589, 21.154], [8.373, 4.027, 24.828], [5.293, 0.776, 17.558], [5.514, 2.278, 22.822], [3.125, 7.527, 24.83], [1.343, 4.25, 21.111], [2.315, 3.942, 17.514], [0.264, 2.275, 22.818], [9.519, 2.275, 24.405], [3.123, 4.027, 24.833], [7.373, 4.436, 16.122], [5.565, 4.026, 24.778], [9.522, 9.276, 24.409], [6.68, 0.674, 16.125], [9.518, 5.775, 24.406], [0.317, 0.528, 24.778], [7.737, 6.088, 17.213], [1.682, 4.027, 23.305], [2.795, 9.278, 23.018], [2.818, 7.349, 19.463], [5.518, 5.776, 22.821], [6.673, 5.877, 18.814], [6.845, 7.546, 21.188], [1.474, 0.328, 21.248], [8.376, 0.528, 24.833], [4.269, 9.277, 24.407], [6.932, 0.527, 23.307], [4.528, 9.435, 16.295], [0.355, 9.114, 20.713], [8.934, 3.298, 16.248], [9.669, 7.622, 20.385], [2.792, 2.278, 23.02], [2.796, 5.776, 23.019], [5.661, 2.189, 20.663], [5.565, 0.528, 24.78], [1.682, 0.526, 23.304], [2.511, 4.057, 19.578], [1.202, 2.063, 19.321], [8.044, 9.277, 23.025], [1.684, 7.527, 23.304], [3.405, 7.108, 17.399], [8.375, 7.524, 24.832], [0.316, 7.528, 24.777], [6.931, 4.027, 23.304], [9.108, 2.104, 14.577], [0.444, 2.798, 13.808], [2.757, 0.619, 19.804], [8.311, 9.558, 15.126], [1.927, 9.183, 19.296], [1.35, 5.882, 19.005], [2.141, 2.093, 16.747], [0.149, 5.952, 20.767], [10.013, 8.22, 15.62], [3.225, 0.755, 17.828], [6.37, 2.586, 14.29], [9.938, 1.787, 18.94], [4.314, 2.282, 16.172], [3.697, 7.448, 14.619], [3.659, 2.538, 20.22], [0.791, 5.255, 17.029], [0.596, 6.755, 11.383], [0.203, 1.629, 12.136], [7.628, 0.726, 14.258], [8.558, 1.531, 17.701], [5.943, 2.163, 18.703], [0.451, 9.552, 11.47], [4.829, 3.197, 14.738], [9.258, 2.982, 19.883], [3.753, 2.836, 13.507], [1.696, 1.875, 14.87], [9.785, 0.149, 19.595], [5.988, 7.082, 16.178], [4.402, 7.739, 16.104], [10.539, 4.179, 15.342], [9.41, 4.978, 17.618]]}, "run_times": ["melt and quench of 2 cells with the learned potential PET-MAD, 64 runs (172 atoms): 2,296 to 7,483 s each on 4 vCPUs (AMD EPYC, Intel Xeon).", "r²SCAN relaxation, 128 runs (172 atoms): 174 to 1,281 s each on 16 vCPUs (AMD EPYC, Intel Xeon).", "HSE06 single point, 4 runs (172 atoms): 741 to 2,002 s each on 16 vCPUs (AMD EPYC, Intel Xeon)."]}